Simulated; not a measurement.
{"formula": "Mg3ZnO4", "space_group": "Cmmm", "property": "point defect", "of": {"defect": "Cl on O's site", "site": ["O", "4h", 0.2452, 0, 0.5]}, "method": {"name": "HSE06 supercell at one k-point, with the atoms held where r²SCAN left them after a search in PBEsol, and corrected for its size", "program": "VASP 6.6.1, with our DFT code for the band gap and the permittivities, and pydefect 0.10.1 for the correction"}, "notes": ["Charges from +1 to −1 were calculated, in a supercell of 96 atoms whose images lie 10.3 Å apart. There, at one mean-value k-point, away from Γ, VASP relaxed eleven defect structures with PBEsol, and then, with r²SCAN, the best at each charge that the defect held. A relaxation stops, often at its first step in the second functional, once it is predicted to gain under 4 meV more in the first or 8 meV in the second, and that gain is counted. One that runs out of steps may have up to 50 meV left. The size correction (after Kumagai and Oba) uses a static permittivity of 12.0 to 12.8 by axis. Of two sites it is on the one that is lowest at a charge of +1, by 0.18 eV in PBEsol. Its other charges were started only there, and on another site its levels may differ.", "Only the nearest neighbours are listed, so longer bonds may be left out.", "The remaining notes are on the crystal's structure and ground state.", "The gap in r²SCAN is typically 20 to 30% too narrow, by our tests."], "caution": "Some of these results are doubtful; see the notes after them.", "structure": {"cell": {"a": 5.965, "b": 8.44, "c": 2.987}, "sites": [["Mg", "2a", 0, 0, 0], ["Mg", "4f", 0.25, 0.25, 0.5], ["Zn", "2b", 0.5, 0, 0], ["O", "4h", 0.2452, 0, 0.5], ["O", "4i", 0, 0.2473, 0]], "relaxed_in": "r²SCAN", "starting_structure": "a calculated one from the Alexandria database"}, "values": {"host_band_gap_eV": 5.29, "stable_charges": [1, 0], "transition_levels": [{"charges": "+1/0", "above_valence_band_eV": 5.26, "below_conduction_band_eV": 0.03, "kind": "shallow donor"}]}, "ground_state": {"method": "r²SCAN", "program": "our DFT code", "energy_above_hull_meV_per_atom": 24, "magnetic_order": "none"}, "notes_on_the_results": {"notes": ["VASP then ran HSE06 on two of the defect's structures and on the perfect cell, with the atoms held. Those are the states that were stable in r²SCAN or might become so, and the hybrid hasn't tested any other charge. The valence-band top is the perfect cell's highest level, moved by r²SCAN's step from its k-point to the true top, and the gap of 5.3 eV is HSE06's by our DFT code.", "As the Fermi level rises through the gap, the defect's charge goes from +1 to 0. (+1/0) is shallow: no deeper state of its electron was found, and a hydrogen-like model with a calculated band mass of 0.33 free-electron masses binds it by roughly 0.03 eV. No negative state was found to be stable in the gap.", "Counting from the valence-band top, the study from r²SCAN's energies, in the same gap, has (+1/0) shallow, about 0.03 eV from the conduction-band bottom by a hydrogen-like model.", "At a charge of +1, it has 2 Zn at 2.32 Å and 4 Mg at 2.34 Å, where O had 4 Mg at 2.10 Å and 2 Zn at 2.13 Å.", "In HSE06 some of the charge is in a band at a charge of 0, so that state is left out.", "At a charge of −1 the extra electrons spread widely from each of the search's usual starting structures that settled in PBEsol, whose conduction band lies too low. So four distorted starting structures were relaxed again at a k-point where that band lies 1.10 eV higher. None gave a settled structure with those electrons localised in the gap. A DX centre isn't ruled out.", "These further numbers aren't settled. A state at a charge of 0 isn't counted, since some of the charge is in a band. If it is counted, then by HSE06's own states, at +1 and 0, (+1/0) lies 0.41 eV inside the conduction band. The energy of so spread an electron depends on the cell. At its one k-point, the perfect crystal's lowest empty level lies 0.69 eV above the conduction-band bottom, and the electron gains up to 0.14 eV by exchange with itself.", "A shallow level's depth isn't the hybrid's own, since the model takes its mass and permittivity from the study in r²SCAN. HSE06 often makes so wide a gap too narrow, by a few tenths of an eV or, in the widest, by over 2 eV, so levels may lie further from one edge or both than is given, and one just inside the true gap may be missed.", "Another form of this crystal is 1 meV per atom lower, so this one may be unstable to a distortion that this supercell can't hold."], "on_the_method": {"known_error": "Twenty donors' levels were 0.13 eV from measured ones on average, but the eight deeper than 0.1 eV were 0.3 off and the worst 1.2."}}, "run_times": {"this_property": ["Our DFT code, r²SCAN single point (8 atoms, 120 k-points): 3 s on 4 vCPUs (AMD EPYC).", "Our DFT code, HSE06 single point with band energies (8 atoms, 105 k-points, bands at 4 k-points): 17 s on 16 vCPUs (Intel Xeon).", "Our DFT code, r²SCAN single point with band energies (8 atoms, 250 k-points, bands at 4 k-points): 4 s on 4 vCPUs (AMD EPYC).", "Our DFT code, r²SCAN DFPT Γ-point phonons, permittivity and Born charges with their ground state (8 atoms, 120 k-points, further k-points of its own for the field's response): 10 s on 16 vCPUs (AMD EPYC).", "pydefect, finite-size charge corrections, 14 runs: 2 to 3 s each on 4 vCPUs (AMD EPYC), summing to 35 s.", "Its runs, timed or not, include those on the perfect crystal, and the semilocal search for the defect's structures."]}}